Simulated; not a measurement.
{"formula": "PdS2O7", "space_group": "P2_1/c", "property": "infrared spectrum", "method": {"name": "r²SCAN, from the harmonic vibrations at Γ and the Born charges, with those charges from Berry phases, and with the electronic permittivity in HSE06", "program": "dft", "known_error": "In our tests of r²SCAN on 200 measured infrared and Raman lines of 41 crystals, half of the frequencies were within 1.6% and nine in ten within 7%, soft ones worst, but no intensity was compared with a measurement; none of those tests was on a magnet."}, "notes": ["In our tests HSE06's electronic permittivity was 5% below the measured one in MnO, and 7 to 25% below PBEsol+U's in four oxides.", "By symmetry, the optical modes are 30Ag + 30Bg, seen in Raman spectra alone; and 29Au + 28Bu, seen in infrared spectra alone.", "Only a few kinds of bond are examined in naming a mode's motion, so it may also stretch others.", "The lines are at their harmonic, transverse frequencies. Stability away from Γ wasn't calculated. Intensities are areas, averaged over directions and for a mole of the formula as it's written. A relative one has the largest as 100, and is null where symmetry forbids the line. Brackets give the direction of the field that is absorbed. Only the main shares of the kinetic energy are given.", "The remaining notes are on the crystal's structure and ground state.", "r²SCAN can choose the wrong magnetic order, or give one to a crystal that really has none."], "caution": "The crystal's structure or ground state is in some doubt; see the notes after the results.", "structure": {"cell": {"a": 5.075, "b": 12.904, "c": 9.429, "beta": 121.2}, "sites": [["Pd", "4e", 0.1268, 0.1505, 0.3309], ["S", "4e", 0.2795, 0.6885, 0.5836], ["S", "4e", 0.3704, 0.0226, 0.6953], ["O", "4e", 0.0061, 0.1818, 0.0747], ["O", "4e", 0.1948, 0.5167, 0.2664], ["O", "4e", 0.22, 0.1091, 0.5829], ["O", "4e", 0.2516, 0.7484, 0.7057], ["O", "4e", 0.3167, 0.5676, 0.6465], ["O", "4e", 0.4461, 0.2112, 0.922], ["O", "4e", 0.4808, 0.5566, 0.1303]], "relaxed_in": "r²SCAN", "starting_structure": "a calculated one from the Materials Project"}, "values": {"infrared_active_lines": 57, "strongest_line_cm-1": 1198, "its_intensity_km_per_mol": 1667, "total_intensity_km_per_mol": 7723, "highest_polar_longitudinal_frequency_cm-1": 1330, "lines": [{"frequency_cm-1": 52, "symmetry": "Ag", "relative_intensity": null, "raman_active": true, "kinetic_energy": "O 54%, Pd 30%, S 16%", "motion": "turns S₂O₇ groups"}, {"frequency_cm-1": 54, "symmetry": "Au (∥ b)", "relative_intensity": 0, "raman_active": false, "kinetic_energy": "O 47%, Pd 32%, S 21%"}, {"frequency_cm-1": 56, "symmetry": "Ag", "relative_intensity": null, "raman_active": true, "kinetic_energy": "Pd 44%, O 38%, S 18%"}, {"frequency_cm-1": 67, "symmetry": "Bg", "relative_intensity": null, "raman_active": true, "kinetic_energy": "O 49%, Pd 36%, S 15%"}, {"frequency_cm-1": 75, "symmetry": "Ag", "relative_intensity": null, "raman_active": true, "kinetic_energy": "Pd 41%, O 37%, S 22%"}, {"frequency_cm-1": 75, "symmetry": "Au (∥ b)", "relative_intensity": 0, "raman_active": false, "kinetic_energy": "O 44%, Pd 38%, S 18%"}, {"frequency_cm-1": 92, "symmetry": "Bu (⊥ b)", "relative_intensity": 0, "raman_active": false, "kinetic_energy": "O 59%, Pd 31%"}, {"frequency_cm-1": 92, "symmetry": "Bg", "relative_intensity": null, "raman_active": true, "kinetic_energy": "O 60%, Pd 21%, S 19%"}, {"frequency_cm-1": 97, "symmetry": "Bg", "relative_intensity": null, "raman_active": true, "kinetic_energy": "O 48%, Pd 44%"}, {"frequency_cm-1": 98, "symmetry": "Au (∥ b)", "relative_intensity": 0, "raman_active": false, "kinetic_energy": "O 75%, Pd 25%"}, {"frequency_cm-1": 104, "symmetry": "Bu (⊥ b)", "relative_intensity": 0, "raman_active": false, "kinetic_energy": "O 59%, Pd 31%"}, {"frequency_cm-1": 109, "symmetry": "Bg", "relative_intensity": null, "raman_active": true, "kinetic_energy": "Pd 48%, O 44%"}, {"frequency_cm-1": 112, "symmetry": "Ag", "relative_intensity": null, "raman_active": true, "kinetic_energy": "O 85%"}, {"frequency_cm-1": 113, "symmetry": "Bu (⊥ b)", "relative_intensity": 0, "raman_active": false, "kinetic_energy": "O 74%, S 17%"}, {"frequency_cm-1": 116, "symmetry": "Au (∥ b)", "relative_intensity": 0, "raman_active": false, "kinetic_energy": "O 71%, S 29%", "motion": "shifts S₂O₇ groups"}, {"frequency_cm-1": 121, "symmetry": "Bg", "relative_intensity": null, "raman_active": true, "kinetic_energy": "O 58%, S 25%, Pd 17%", "motion": "shifts S₂O₇ groups"}, {"frequency_cm-1": 126, "symmetry": "Ag", "relative_intensity": null, "raman_active": true, "kinetic_energy": "O 75%, S 19%", "motion": "turns S₂O₇ groups"}, {"frequency_cm-1": 132, "symmetry": "Bu (⊥ b)", "relative_intensity": 0, "raman_active": false, "kinetic_energy": "O 74%, S 16%"}, {"frequency_cm-1": 133, "symmetry": "Au (∥ b)", "relative_intensity": 1, "raman_active": false, "kinetic_energy": "O 63%, Pd 22%"}, {"frequency_cm-1": 140, "symmetry": "Ag", "relative_intensity": null, "raman_active": true, "kinetic_energy": "O 58%, Pd 27%"}, {"frequency_cm-1": 141, "symmetry": "Bg", "relative_intensity": null, "raman_active": true, "kinetic_energy": "O 70%, S 23%"}, {"frequency_cm-1": 142, "symmetry": "Ag", "relative_intensity": null, "raman_active": true, "kinetic_energy": "O 52%, Pd 30%, S 18%"}, {"frequency_cm-1": 147, "symmetry": "Bg", "relative_intensity": null, "raman_active": true, "kinetic_energy": "O 85%", "motion": "turns S₂O₇ groups"}, {"frequency_cm-1": 152, "symmetry": "Bu (⊥ b)", "relative_intensity": 0, "raman_active": false, "kinetic_energy": "O 77%, S 16%", "motion": "turns S₂O₇ groups"}, {"frequency_cm-1": 155, "symmetry": "Au (∥ b)", "relative_intensity": 0, "raman_active": false, "kinetic_energy": "O 78%, Pd 16%"}, {"frequency_cm-1": 161, "symmetry": "Bu (⊥ b)", "relative_intensity": 0, "raman_active": false, "kinetic_energy": "O 78%", "motion": "bends S₂O₇ groups"}, {"frequency_cm-1": 166, "symmetry": "Ag", "relative_intensity": null, "raman_active": true, "kinetic_energy": "O 52%, Pd 39%"}, {"frequency_cm-1": 174, "symmetry": "Bg", "relative_intensity": null, "raman_active": true, "kinetic_energy": "O 59%, Pd 30%"}, {"frequency_cm-1": 174, "symmetry": "Ag", "relative_intensity": null, "raman_active": true, "kinetic_energy": "O 88%", "motion": "bends S₂O₇ groups"}, {"frequency_cm-1": 175, "symmetry": "Au (∥ b)", "relative_intensity": 0, "raman_active": false, "kinetic_energy": "O 53%, Pd 36%"}, {"frequency_cm-1": 177, "symmetry": "Au (∥ b)", "relative_intensity": 0, "raman_active": false, "kinetic_energy": "O 75%, Pd 18%", "motion": "bends S₂O₇ groups"}, {"frequency_cm-1": 187, "symmetry": "Bu (⊥ b)", "relative_intensity": 5, "raman_active": false, "kinetic_energy": "O 45%, Pd 37%, S 18%"}, {"frequency_cm-1": 187, "symmetry": "Bg", "relative_intensity": null, "raman_active": true, "kinetic_energy": "O 59%, S 25%, Pd 16%"}, {"frequency_cm-1": 201, "symmetry": "Bg", "relative_intensity": null, "raman_active": true, "kinetic_energy": "O 60%, Pd 28%"}, {"frequency_cm-1": 202, "symmetry": "Au (∥ b)", "relative_intensity": 4, "raman_active": false, "kinetic_energy": "O 47%, Pd 38%"}, {"frequency_cm-1": 207, "symmetry": "Bu (⊥ b)", "relative_intensity": 5, "raman_active": false, "kinetic_energy": "O 50%, Pd 39%"}, {"frequency_cm-1": 214, "symmetry": "Ag", "relative_intensity": null, "raman_active": true, "kinetic_energy": "O 45%, Pd 42%"}, {"frequency_cm-1": 237, "symmetry": "Bg", "relative_intensity": null, "raman_active": true, "kinetic_energy": "O 70%, Pd 16%", "motion": "bends S₂O₇ groups"}, {"frequency_cm-1": 237, "symmetry": "Au (∥ b)", "relative_intensity": 0, "raman_active": false, "kinetic_energy": "O 76%", "motion": "bends S₂O₇ groups"}, {"frequency_cm-1": 245, "symmetry": "Bu (⊥ b)", "relative_intensity": 3, "raman_active": false, "kinetic_energy": "O 62%, Pd 25%"}, {"frequency_cm-1": 247, "symmetry": "Ag", "relative_intensity": null, "raman_active": true, "kinetic_energy": "O 66%, S 17%, Pd 16%", "motion": "bends S₂O₇ groups"}, {"frequency_cm-1": 260, "symmetry": "Au (∥ b)", "relative_intensity": 3, "raman_active": false, "kinetic_energy": "O 76%, Pd 18%", "motion": "bends S₂O₇ groups"}, {"frequency_cm-1": 269, "symmetry": "Bg", "relative_intensity": null, "raman_active": true, "kinetic_energy": "O 77%, Pd 16%"}, {"frequency_cm-1": 274, "symmetry": "Ag", "relative_intensity": null, "raman_active": true, "kinetic_energy": "O 92%", "motion": "bends S₂O₇ groups"}, {"frequency_cm-1": 287, "symmetry": "Bu (⊥ b)", "relative_intensity": 1, "raman_active": false, "kinetic_energy": "O 82%", "motion": "bends S₂O₇ groups"}, {"frequency_cm-1": 324, "symmetry": "Bu (⊥ b)", "relative_intensity": 0, "raman_active": false, "kinetic_energy": "O 89%", "motion": "bends S₂O₇ groups"}, {"frequency_cm-1": 327, "symmetry": "Ag", "relative_intensity": null, "raman_active": true, "kinetic_energy": "O 88%", "motion": "bends S₂O₇ groups"}, {"frequency_cm-1": 327, "symmetry": "Bg", "relative_intensity": null, "raman_active": true, "kinetic_energy": "O 89%", "motion": "bends S₂O₇ groups"}, {"frequency_cm-1": 332, "symmetry": "Bu (⊥ b)", "relative_intensity": 0, "raman_active": false, "kinetic_energy": "O 89%", "motion": "bends S₂O₇ groups"}, {"frequency_cm-1": 333, "symmetry": "Au (∥ b)", "relative_intensity": 0, "raman_active": false, "kinetic_energy": "O 86%", "motion": "bends S₂O₇ groups"}, {"frequency_cm-1": 334, "symmetry": "Ag", "relative_intensity": null, "raman_active": true, "kinetic_energy": "O 87%", "motion": "bends S₂O₇ groups"}, {"frequency_cm-1": 336, "symmetry": "Bg", "relative_intensity": null, "raman_active": true, "kinetic_energy": "O 85%", "motion": "bends S₂O₇ groups"}, {"frequency_cm-1": 337, "symmetry": "Au (∥ b)", "relative_intensity": 0, "raman_active": false, "kinetic_energy": "O 89%", "motion": "bends S₂O₇ groups"}, {"frequency_cm-1": 367, "symmetry": "Bg", "relative_intensity": null, "raman_active": true, "kinetic_energy": "O 86%", "motion": "bends S₂O₇ groups"}, {"frequency_cm-1": 371, "symmetry": "Bu (⊥ b)", "relative_intensity": 0, "raman_active": false, "kinetic_energy": "O 87%", "motion": "bends S₂O₇ groups"}, {"frequency_cm-1": 372, "symmetry": "Ag", "relative_intensity": null, "raman_active": true, "kinetic_energy": "O 85%", "motion": "bends S₂O₇ groups"}, {"frequency_cm-1": 378, "symmetry": "Au (∥ b)", "relative_intensity": 0, "raman_active": false, "kinetic_energy": "O 87%", "motion": "bends S₂O₇ groups"}, {"frequency_cm-1": 443, "symmetry": "Ag", "relative_intensity": null, "raman_active": true, "kinetic_energy": "O 98%", "motion": "bends S₂O₇ groups"}, {"frequency_cm-1": 444, "symmetry": "Au (∥ b)", "relative_intensity": 1, "raman_active": false, "kinetic_energy": "O 99%", "motion": "bends S₂O₇ groups"}, {"frequency_cm-1": 444, "symmetry": "Bg", "relative_intensity": null, "raman_active": true, "kinetic_energy": "O 98%", "motion": "bends S₂O₇ groups"}, {"frequency_cm-1": 447, "symmetry": "Bu (⊥ b)", "relative_intensity": 1, "raman_active": false, "kinetic_energy": "O 98%", "motion": "bends S₂O₇ groups"}, {"frequency_cm-1": 486, "symmetry": "Bu (⊥ b)", "relative_intensity": 4, "raman_active": false, "kinetic_energy": "O 86%", "motion": "bends S₂O₇ groups"}, {"frequency_cm-1": 487, "symmetry": "Au (∥ b)", "relative_intensity": 0, "raman_active": false, "kinetic_energy": "O 87%", "motion": "bends S₂O₇ groups"}, {"frequency_cm-1": 489, "symmetry": "Ag", "relative_intensity": null, "raman_active": true, "kinetic_energy": "O 91%", "motion": "bends S₂O₇ groups"}, {"frequency_cm-1": 491, "symmetry": "Bg", "relative_intensity": null, "raman_active": true, "kinetic_energy": "O 91%", "motion": "bends S₂O₇ groups"}, {"frequency_cm-1": 510, "symmetry": "Au (∥ b)", "relative_intensity": 34, "raman_active": false, "kinetic_energy": "S 52%, O 47%", "motion": "bends S₂O₇ groups"}, {"frequency_cm-1": 525, "symmetry": "Ag", "relative_intensity": null, "raman_active": true, "kinetic_energy": "O 52%, S 47%", "motion": "bends S₂O₇ groups"}, {"frequency_cm-1": 530, "symmetry": "Bu (⊥ b)", "relative_intensity": 5, "raman_active": false, "kinetic_energy": "O 71%, S 29%", "motion": "bends S₂O₇ groups"}, {"frequency_cm-1": 532, "symmetry": "Bg", "relative_intensity": null, "raman_active": true, "kinetic_energy": "O 77%, S 23%", "motion": "bends S₂O₇ groups"}, {"frequency_cm-1": 537, "symmetry": "Ag", "relative_intensity": null, "raman_active": true, "kinetic_energy": "O 73%, S 26%", "motion": "bends S₂O₇ groups"}, {"frequency_cm-1": 537, "symmetry": "Au (∥ b)", "relative_intensity": 0, "raman_active": false, "kinetic_energy": "O 79%, S 21%", "motion": "bends S₂O₇ groups"}, {"frequency_cm-1": 537, "symmetry": "Bu (⊥ b)", "relative_intensity": 11, "raman_active": false, "kinetic_energy": "O 65%, S 35%", "motion": "bends S₂O₇ groups"}, {"frequency_cm-1": 553, "symmetry": "Bg", "relative_intensity": null, "raman_active": true, "kinetic_energy": "O 66%, S 34%", "motion": "bends S₂O₇ groups"}, {"frequency_cm-1": 575, "symmetry": "Ag", "relative_intensity": null, "raman_active": true, "kinetic_energy": "O 77%, S 23%", "motion": "bends S₂O₇ groups"}, {"frequency_cm-1": 576, "symmetry": "Au (∥ b)", "relative_intensity": 4, "raman_active": false, "kinetic_energy": "O 78%, S 22%", "motion": "bends S₂O₇ groups"}, {"frequency_cm-1": 577, "symmetry": "Bu (⊥ b)", "relative_intensity": 4, "raman_active": false, "kinetic_energy": "O 78%, S 22%", "motion": "bends S₂O₇ groups"}, {"frequency_cm-1": 582, "symmetry": "Ag", "relative_intensity": null, "raman_active": true, "kinetic_energy": "O 79%, S 21%", "motion": "bends S₂O₇ groups"}, {"frequency_cm-1": 583, "symmetry": "Au (∥ b)", "relative_intensity": 0, "raman_active": false, "kinetic_energy": "O 80%, S 20%", "motion": "bends S₂O₇ groups"}, {"frequency_cm-1": 584, "symmetry": "Bg", "relative_intensity": null, "raman_active": true, "kinetic_energy": "O 76%, S 23%", "motion": "bends S₂O₇ groups"}, {"frequency_cm-1": 585, "symmetry": "Bu (⊥ b)", "relative_intensity": 6, "raman_active": false, "kinetic_energy": "O 77%, S 22%", "motion": "bends S₂O₇ groups"}, {"frequency_cm-1": 593, "symmetry": "Bg", "relative_intensity": null, "raman_active": true, "kinetic_energy": "O 75%, S 24%", "motion": "bends S₂O₇ groups"}, {"frequency_cm-1": 650, "symmetry": "Bu (⊥ b)", "relative_intensity": 1, "raman_active": false, "kinetic_energy": "O 72%, S 28%", "motion": "bends S₂O₇ groups"}, {"frequency_cm-1": 651, "symmetry": "Ag", "relative_intensity": null, "raman_active": true, "kinetic_energy": "O 74%, S 25%", "motion": "bends S₂O₇ groups"}, {"frequency_cm-1": 652, "symmetry": "Bg", "relative_intensity": null, "raman_active": true, "kinetic_energy": "O 74%, S 25%", "motion": "bends S₂O₇ groups"}, {"frequency_cm-1": 653, "symmetry": "Au (∥ b)", "relative_intensity": 0, "raman_active": false, "kinetic_energy": "O 73%, S 26%", "motion": "bends S₂O₇ groups"}, {"frequency_cm-1": 720, "symmetry": "Au (∥ b)", "relative_intensity": 19, "raman_active": false, "kinetic_energy": "O 66%, S 34%", "motion": "stretches S–O"}, {"frequency_cm-1": 724, "symmetry": "Ag", "relative_intensity": null, "raman_active": true, "kinetic_energy": "O 80%, S 19%", "motion": "stretches S–O"}, {"frequency_cm-1": 726, "symmetry": "Bu (⊥ b)", "relative_intensity": 3, "raman_active": false, "kinetic_energy": "O 57%, S 43%", "motion": "stretches S–O symmetrically"}, {"frequency_cm-1": 736, "symmetry": "Bg", "relative_intensity": null, "raman_active": true, "kinetic_energy": "O 61%, S 39%", "motion": "stretches S–O"}, {"frequency_cm-1": 737, "symmetry": "Au (∥ b)", "relative_intensity": 22, "raman_active": false, "kinetic_energy": "O 83%, S 17%", "motion": "stretches S–O antisymmetrically"}, {"frequency_cm-1": 748, "symmetry": "Ag", "relative_intensity": null, "raman_active": true, "kinetic_energy": "O 67%, S 33%", "motion": "stretches S–O"}, {"frequency_cm-1": 767, "symmetry": "Bu (⊥ b)", "relative_intensity": 40, "raman_active": false, "kinetic_energy": "O 88%", "motion": "stretches S–O antisymmetrically"}, {"frequency_cm-1": 768, "symmetry": "Bg", "relative_intensity": null, "raman_active": true, "kinetic_energy": "O 80%, S 19%", "motion": "stretches S–O antisymmetrically"}, {"frequency_cm-1": 1031, "symmetry": "Ag", "relative_intensity": null, "raman_active": true, "kinetic_energy": "O 97%", "motion": "stretches S–O symmetrically"}, {"frequency_cm-1": 1031, "symmetry": "Au (∥ b)", "relative_intensity": 12, "raman_active": false, "kinetic_energy": "O 97%", "motion": "stretches S–O symmetrically"}, {"frequency_cm-1": 1038, "symmetry": "Bu (⊥ b)", "relative_intensity": 12, "raman_active": false, "kinetic_energy": "O 95%", "motion": "stretches S–O symmetrically"}, {"frequency_cm-1": 1040, "symmetry": "Bg", "relative_intensity": null, "raman_active": true, "kinetic_energy": "O 95%", "motion": "stretches S–O symmetrically"}, {"frequency_cm-1": 1090, "symmetry": "Bu (⊥ b)", "relative_intensity": 3, "raman_active": false, "kinetic_energy": "O 83%, S 17%", "motion": "stretches S–O symmetrically"}, {"frequency_cm-1": 1090, "symmetry": "Au (∥ b)", "relative_intensity": 1, "raman_active": false, "kinetic_energy": "O 83%, S 17%", "motion": "stretches S–O symmetrically"}, {"frequency_cm-1": 1096, "symmetry": "Bg", "relative_intensity": null, "raman_active": true, "kinetic_energy": "O 82%, S 18%", "motion": "stretches S–O symmetrically"}, {"frequency_cm-1": 1099, "symmetry": "Ag", "relative_intensity": null, "raman_active": true, "kinetic_energy": "O 83%, S 17%", "motion": "stretches S–O symmetrically"}, {"frequency_cm-1": 1191, "symmetry": "Ag", "relative_intensity": null, "raman_active": true, "kinetic_energy": "O 57%, S 43%", "motion": "stretches S–O antisymmetrically"}, {"frequency_cm-1": 1196, "symmetry": "Bg", "relative_intensity": null, "raman_active": true, "kinetic_energy": "O 56%, S 44%", "motion": "stretches S–O antisymmetrically"}, {"frequency_cm-1": 1198, "symmetry": "Bu (⊥ b)", "relative_intensity": 100, "raman_active": false, "kinetic_energy": "O 56%, S 44%", "motion": "stretches S–O antisymmetrically"}, {"frequency_cm-1": 1200, "symmetry": "Au (∥ b)", "relative_intensity": 12, "raman_active": false, "kinetic_energy": "O 56%, S 44%", "motion": "stretches S–O antisymmetrically"}, {"frequency_cm-1": 1205, "symmetry": "Ag", "relative_intensity": null, "raman_active": true, "kinetic_energy": "O 56%, S 44%", "motion": "stretches S–O antisymmetrically"}, {"frequency_cm-1": 1209, "symmetry": "Bu (⊥ b)", "relative_intensity": 19, "raman_active": false, "kinetic_energy": "O 57%, S 43%", "motion": "stretches S–O antisymmetrically"}, {"frequency_cm-1": 1215, "symmetry": "Au (∥ b)", "relative_intensity": 11, "raman_active": false, "kinetic_energy": "O 56%, S 44%", "motion": "stretches S–O antisymmetrically"}, {"frequency_cm-1": 1217, "symmetry": "Bg", "relative_intensity": null, "raman_active": true, "kinetic_energy": "O 55%, S 45%", "motion": "stretches S–O antisymmetrically"}, {"frequency_cm-1": 1227, "symmetry": "Ag", "relative_intensity": null, "raman_active": true, "kinetic_energy": "O 56%, S 44%", "motion": "stretches S–O antisymmetrically"}, {"frequency_cm-1": 1227, "symmetry": "Bu (⊥ b)", "relative_intensity": 56, "raman_active": false, "kinetic_energy": "O 56%, S 44%", "motion": "stretches S–O antisymmetrically"}, {"frequency_cm-1": 1234, "symmetry": "Bg", "relative_intensity": null, "raman_active": true, "kinetic_energy": "O 57%, S 43%", "motion": "stretches S–O antisymmetrically"}, {"frequency_cm-1": 1239, "symmetry": "Ag", "relative_intensity": null, "raman_active": true, "kinetic_energy": "O 57%, S 43%", "motion": "stretches S–O antisymmetrically"}, {"frequency_cm-1": 1239, "symmetry": "Au (∥ b)", "relative_intensity": 39, "raman_active": false, "kinetic_energy": "O 55%, S 45%", "motion": "stretches S–O antisymmetrically"}, {"frequency_cm-1": 1281, "symmetry": "Bg", "relative_intensity": null, "raman_active": true, "kinetic_energy": "O 55%, S 45%", "motion": "stretches S–O antisymmetrically"}, {"frequency_cm-1": 1284, "symmetry": "Au (∥ b)", "relative_intensity": 1, "raman_active": false, "kinetic_energy": "O 57%, S 43%", "motion": "stretches S–O antisymmetrically"}, {"frequency_cm-1": 1294, "symmetry": "Bu (⊥ b)", "relative_intensity": 12, "raman_active": false, "kinetic_energy": "O 56%, S 44%", "motion": "stretches S–O antisymmetrically"}]}, "ground_state": {"method": "r²SCAN", "program": "dft", "energy_above_hull_meV_per_atom": 0, "magnetic_order": "antiferromagnetic"}, "notes_on_the_results": {"notes": ["The Born charges, as means over directions and each element's atoms, are 2.58 for Pd, 4.07 for S and −1.53 for O. A line's dipole needn't follow from the mean Born charges, since their principal values run from −3.73 to −0.76 for O.", "The remaining notes are on the crystal's structure and ground state.", "Without a U, the gap in r²SCAN of a compound with moments on an open d shell can be several times too narrow."]}, "run_times": {"this_property": ["r²SCAN finite-difference Γ-point phonons with their ground state (40 atoms, 36 k-points, spin-polarised): 1.7 h on 16 vCPUs (AMD EPYC).", "r²SCAN single point with Berry-phase polarisation, 61 runs (40 atoms, 72 k-points, spin-polarised): 5.1 to 10 min each on 16 vCPUs (AMD EPYC), summing to 6.8 h.", "HSE06 single point (40 atoms, 12 k-points, spin-polarised): 2.1 min on 16 vCPUs (AMD EPYC).", "HSE06 DFPT permittivity and Born charges with their ground state (40 atoms, 12 k-points, spin-polarised): 38 min on 32 vCPUs (AMD EPYC).", "Together these used 157 vCPU-hours."]}}